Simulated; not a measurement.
{"formula": "HgFe2Br8", "space_group": "C2/m", "property": "magnetic ground state among collinear orders", "method": {"name": "r²SCAN+U+rVV10 (U = 2.5 eV on Fe)", "program": "dft", "known_error": "On oxides and halides with a U in our tests, it told rightly whether a magnet has a net moment or is an antiferromagnet in 158 of 184, missed measured ordered moments by 0.3 μB on average, and gave an order to 10 of 11 that really have none. Its competing phases and elements may have used any of our builds. Put on one zero, their energies agreed within 0.13 meV per atom in nine of ten, but about one magnetic run in fifty ended in another state."}, "notes": ["The moments are spins alone, and a site's is that within a sphere whose radius is about 0.4 of its atom's shortest bond.", "A label such as Br1 counts that element's sites, in the structure's order.", "The values with spin–orbit coupling rest on a further run, with no atom moved and the spins started along c. All the others leave it out.", "In our tests on five chlorides and bromides, the gap in r²SCAN with a U was up to 1.5 eV too narrow."], "caution": "Some of these results are doubtful; see the notes after them.", "values": {"magnetic_order": "antiferromagnetic", "kind_of_order_is_decided_in_this_method": true, "net_moment_μB_per_formula_unit": 0.0, "site_moments_μB": {"Fe": [3.85, -3.85], "Br1": [0.12, -0.12], "Br2": [0.17, -0.17], "Br3": [0.12, -0.12]}, "with_spin_orbit": {"sizes_of_spin_moments_μB": {"Fe": 3.85, "Br": 0.13}}, "without_it_on_the_same_k_points": {"sizes_of_spin_moments_μB": {"Fe": 3.85, "Br": 0.13}}, "list_of_orders": [{"order": "the ground state's order (spins opposed in all of the Fe–Fe pairs at 4.72 Å, none at 5.02 Å and none at 6.43 Å)", "energy_meV_per_magnetic_atom": -13.4}, {"order": "spins opposed in none of the Fe–Fe pairs at 4.72 Å, all at 5.02 Å and all at 6.43 Å", "energy_meV_per_magnetic_atom": -13.2}, {"order": "spins opposed in all of the Fe–Fe pairs at 4.72 Å, all at 5.02 Å and none at 6.43 Å", "energy_meV_per_magnetic_atom": -12.3}, {"order": "spins opposed in half of the Fe–Fe pairs at 4.72 Å, all at 5.02 Å and none at 6.43 Å", "energy_meV_per_magnetic_atom": -11.7}, {"order": "parallel spins", "energy_meV_per_magnetic_atom": 0}]}, "structure": {"cell": {"a": 13.667, "b": 7.838, "c": 6.429, "beta": 93.15}, "sites": [["Hg", "2a", 0, 0, 0], ["Fe", "4i", 0.1771, 0, 0.6254], ["Br", "4i", 0.1781, 0, 0.2577], ["Br", "4i", 0.338, 0, 0.7494], ["Br", "8j", 0.088, 0.2401, 0.7477]], "relaxed_in": "r²SCAN+U+rVV10 (U = 2.5 eV on Fe)", "starting_structure": "a calculated one from the Open Quantum Materials Database"}, "ground_state": {"method": "r²SCAN+U+rVV10", "program": "dft", "energy_above_hull_meV_per_atom": 58}, "notes_on_the_results": {"notes": ["By their coarse meshes of k-points, the list's energies can be several meV off.", "The crystal's relaxation moved far from the starting structure.", "Spins are opposed in all of the Fe–Fe pairs at 4.72 Å and in none at 5.02 Å. The spins form alternating (010) layers, 3.9 Å apart.", "This is the lowest state found from 18 collinear starts. The list's distances and energies, per Fe, are from rougher runs with fewer k-points, on the structure relaxed from parallel spins. With the two compared states relaxed and with the full k-points, this state lies 14.0 meV per Fe below parallel spins. The list leaves out further states, from −9.8 up."]}}